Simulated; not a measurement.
{"formula": "PtGeAs", "space_group": "P2_1/c", "property": "refractive index and optical absorption", "method": {"name": "r²SCAN by independent particles, moved to HSE06's gap, without excitons, local fields, phonons or spin–orbit coupling", "program": "dft", "known_error": "In our tests on 54 crystals with direct gaps over 1.2 eV, it missed the refractive index measured below the gap by 3% on average, while Abbe numbers were about a quarter too high, and absorption near the edge was often only half the measured."}, "notes": ["If p, d or f levels of Pt form a band edge, spin–orbit coupling mixes them, which can brighten a weak or forbidden transition, though not one that parity forbids, and can shrink the spread between polarisations.", "The onsets share the error of HSE06's gap. In our tests on nine compounds of Pd, Pt or Ir without moments, none an oxide, fluoride or chloride, HSE06 missed the measured gap by 0.3 eV on average, either way.", "Coordinates of k are in the reciprocal axes of the conventional cell."], "caution": "The crystal's structure or ground state is in some doubt; see the notes after the results.", "structure": {"cell": {"a": 6.201, "b": 6.199, "c": 6.295, "beta": 115.29}, "sites": [["Pt", "4e", 0.2335, -0.0006, 0.216], ["Ge", "4e", 0.1629, 0.631, 0.3192], ["As", "4e", 0.3372, 0.1242, 0.6342]], "relaxed_in": "r²SCAN", "starting_structure": "a guess, made by putting other elements into another crystal's structure, and relaxing or resizing it with learned potentials"}, "values": {"refractive_index_at_long_wavelengths": 5.29, "electronic_permittivity": 28.0, "refractive_index_at_589_nm": 4.48, "refractive_index_at_589_nm_by_polarisation": {"along b": 4.16, "perpendicular to the bc plane": 4.45, "along c": 4.85}, "birefringence_at_long_wavelengths": 0.582, "birefringence_at_589_nm": 0.685, "abbe_number": null, "onset_of_direct_absorption_at_1_per_μm_eV": 0.62, "onset_above_band_gap_eV": 0.42, "onset_of_direct_absorption_at_10_per_μm_eV": 0.88, "direct_absorption_at_589_nm_per_μm": 45, "efficiency_of_an_ideal_solar_cell_0.5_μm_thick_by_direct_absorption_percent": 1.3}, "ground_state": {"method": "r²SCAN", "program": "dft", "energy_above_hull_meV_per_atom": 0, "magnetic_order": "none"}, "notes_on_the_results": {"notes": ["Every transition is moved up by 0.19 eV, which makes the least direct gap 0.53 eV, as in HSE06. The band gap in HSE06 is 0.20 eV, and without phonons nothing is absorbed between the two.", "The transition across r²SCAN's least direct gap, at the zone-boundary point k = (0.5, 0.5, −0.5), is forbidden or nearly so: its Kane energy 2|p|²/m is under 0.01 eV. The first transition at that point whose mean Kane energy is 1 eV or more lies 0.46 eV higher.", "Some polarisation reaches 1 per μm at 0.56 eV, and at 0.72 eV all of them do, a spread of 0.16 eV. The first polarisation lies along b and the last at 12° from c, 90° apart.", "Up to 8 eV, the mean ε₂, smoothed by 0.1 eV, has peaks of 23 at 1.6 eV and 24 at 3.3 eV.", "Light of 589 nm lies above the direct gap, so the index there is the real part of a complex one, which we haven't tested and which can change fast with the wavelength. The mean index doesn't rise from 656 nm to 486, where it is 4.70 and 4.63, so it has no Abbe number.", "Sunlight (AM1.5G) offers 69.0 mA/cm² above the band gap of 0.20 eV, of which a film 500 nm thick on a mirror, with no reflection at its front, absorbs 63.1 by direct transitions. With only the radiative loss of a perfect absorber with that gap, a film's efficiency would be 1.3%.", "The remaining notes are on the crystal's structure and ground state.", "In r²SCAN, a gap as narrow as this crystal's is often half the real one, or less."]}, "run_times": {"this_property": ["HSE06 single point with band energies, 2 runs (12 atoms, 72 k-points): 36 s (bands at 10 k-points) and 40 s (bands at 5 k-points) on 16 vCPUs (AMD EPYC).", "r²SCAN single point with independent-particle optics (12 atoms, 144 k-points, 158 bands, k·p interpolation between the k-points): 1.7 min on 4 vCPUs (AMD EPYC).", "r²SCAN single point with independent-particle optics (12 atoms, 144 k-points, 1 k-point for the optics, 35 empty bands): 42 s on 4 vCPUs (AMD EPYC).", "Together these used 30 vCPU-minutes."]}}